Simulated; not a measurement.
{"formula": "La4ScPd15", "space_group": "P4/mmm", "property": "relaxed structure and formation energy", "method": {"name": "r²SCAN", "program": "dft", "known_error": "On alloys and other crystals with few anions or none in our tests, it missed measured formation enthalpies by 0.05 eV per atom and volumes by 1.5% on average. Its competing phases and elements may have used any of our builds. Put on one zero, their energies agreed within 0.13 meV per atom in nine of ten, but about one magnetic run in fifty ended in another state."}, "notes": ["A learned potential took the relaxation's first steps, and DFT finished it. No distortion of lower symmetry was looked for, except any that an order of spins or orbitals brings, so the crystal may be unstable against one.", "The hull is built from a list of measured and predicted phases of these elements, in the same method. Most of those were relaxed by a learned potential and then loosely by DFT, which in a few left the potential's cell as it was.", "In our tests the cohesive energies of 22 transition metals missed by 0.4 eV per atom on average, and a compound carries its elements' errors in proportion.", "The states at the Fermi level are averaged over about 0.1 eV.", "A label such as La1 counts that element's sites, in the structure's order.", "The formation energy is relative to double hcp La, hcp Sc (ferromagnetic in r²SCAN, unlike the real metal; the moments lower that metal by about 40 meV per Sc atom) and fcc Pd (ferromagnetic in r²SCAN, unlike the real metal; the moments lower that metal by about 10 meV per Pd atom).", "Our list of phases has no other structure of this formula, so none was compared."], "values": {"formation_energy_eV_per_atom": -0.824, "energy_above_hull_meV_per_atom": 6, "cohesive_energy_eV_per_atom": 4.89, "band_gap_eV": 0.0, "states_at_fermi_level_per_eV_per_atom": 0.25, "unenhanced_sommerfeld_coefficient_mJ_per_K2_per_mol_of_atoms": 0.59, "density_g_per_cm3": 10.15, "volume_Å3_per_atom": 17.96, "magnetic_order": "none", "dimensions_of_bonding": 3, "is_polar": false, "nearest_neighbours_Å": {"Pd–Pd": 2.79, "Sc–Pd": 2.79, "La–Pd": 2.95}, "neighbours": {"La1 and La2": "12 Pd at 2.95 to 2.98 Å [cuboctahedron]", "Sc": "12 Pd (8 at 2.79 and 4 at 2.95 Å) [cuboctahedron]", "Pd1": "8 Pd at 2.79 Å and 4 Sc at 2.95 Å [cuboctahedron]", "Pd2, Pd3 and Pd4": "8 Pd at 2.95 to 2.99 Å and 4 La at 2.95 to 2.97 Å [cuboctahedron]", "Pd5": "2 Sc at 2.79 Å, 8 Pd (2 at 2.79, 4 at 2.95 and 2 at 2.99 Å) and 2 La at 2.97 Å [cuboctahedron]", "Pd6": "8 Pd (4 at 2.95 and 4 at 2.97 Å) and 4 La (2 at 2.97 and 2 at 2.98 Å) [cuboctahedron]"}, "shortest_distances_of_other_pairs_Å": {"La–Sc": 3.98}, "lowest_mixture_of_other_formulas": [{"formula": "LaPd3", "space_group": "Pm-3m", "share_of_atoms": 0.8, "formation_energy_eV_per_atom": -0.82, "structure_is_from": "the Materials Project"}, {"formula": "ScPd3", "space_group": "Pm-3m", "share_of_atoms": 0.2, "formation_energy_eV_per_atom": -0.867, "structure_is_from": "the Materials Project"}], "energy_above_that_mixture_meV_per_atom": 6}, "structure": {"cell": {"a": 4.167, "c": 20.687}, "sites": [["La", "2g", 0, 0, 0.1924], ["La", "2g", 0, 0, 0.3977], ["Sc", "1a", 0, 0, 0], ["Pd", "1c", 0.5, 0.5, 0], ["Pd", "2e", 0, 0.5, 0.5], ["Pd", "2h", 0.5, 0.5, 0.1935], ["Pd", "2h", 0.5, 0.5, 0.3977], ["Pd", "4i", 0, 0.5, 0.09], ["Pd", "4i", 0, 0.5, 0.2955]], "relaxed_in": "r²SCAN", "before_relaxation": {"source": "a guess, made by putting other elements into another crystal's structure, and relaxing or resizing it with learned potentials", "space_group": "P4/mmm", "cell": {"a": 4.164, "c": 20.689}, "sites": [["La", "2g", 0, 0, 0.1929], ["La", "2g", 0, 0, 0.3978], ["Sc", "1a", 0, 0, 0], ["Pd", "1c", 0.5, 0.5, 0], ["Pd", "2e", 0, 0.5, 0.5], ["Pd", "2h", 0.5, 0.5, 0.1944], ["Pd", "2h", 0.5, 0.5, 0.3981], ["Pd", "4i", 0, 0.5, 0.0909], ["Pd", "4i", 0, 0.5, 0.296]]}}, "notes_on_the_results": {"notes": ["The relaxed crystal is itself among the listed phases, one built by analogy with a form of Ce₄ScPd₁₅.", "No lower state came from starting with parallel spins."]}, "run_times": {"relaxation_and_ground_state": ["The learned potential PET-MAD, first guess at the structure, which DFT may not use (20 atoms): 11 s on 4 vCPUs (AMD EPYC).", "r²SCAN single point, 2 runs (20 atoms): 31 s (32 k-points, spin-polarised) and 32 s (98 k-points, light settings) on 4 vCPUs (Intel Xeon).", "r²SCAN single point, 3 runs (20 atoms): from 9 s to 18 s (both of those: 98 k-points, spin-polarised, light settings) on 16 vCPUs, summing to 44 s.", "r²SCAN relaxation (20 atoms, 128 k-points, 5 steps): 24 s on 16 vCPUs (Intel Xeon).", "r²SCAN single point with band energies (20 atoms, 128 k-points, bands at 77 k-points): 58 s on 16 vCPUs (Intel Xeon).", "Together these used 39 vCPU-minutes."]}}